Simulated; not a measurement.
{"formula": "BaMgAlSi2", "space_group": "I-4m2", "property": "optical response and colour of a metal", "method": {"name": "r²SCAN", "program": "dft", "known_error": "In our tests on 21 metals, its reflectance near 633 nm missed the measured one by 4 percentage points in the median, but by 19 to 28 in copper, TiN and AuAl₂, and in an earlier test by 38 in VN."}, "notes": ["The spectrum is that of independent particles, without local fields or spin–orbit coupling. The free electrons' damping isn't calculated, but taken as 0.1 eV. The transitions between bands are smeared by 0.1 eV, and their lifetimes, which would smooth peaks and dips, are left out.", "A reflectance is a flat surface's at normal incidence, and the colour is that of its mirror reflection in daylight. They and ε are means over polarisations. The film is free-standing and has that mean ε, and the sunlight is AM1.5G. The sphere is far smaller than the wavelength, and a value for a range is a mean over photon energy.", "The lowest plasmon is taken as the first energy at which ε₁ rises through zero with an ε₂ under 2, or under 5 if that zero is sharp. The strongest peak of energy loss can lie far higher. Over 8 eV ε₁ often grazes zero, so the plasmon can be many eV wide, and another zero could have counted. Its energy hasn't been tested against measurement."], "structure": {"cell": {"a": 4.454, "c": 11.377}, "sites": [["Ba", "2a", 0, 0, 0], ["Mg", "2c", 0, 0.5, 0.25], ["Al", "2d", 0, 0.5, 0.75], ["Si", "4e", 0, 0, 0.3825]], "relaxed_in": "r²SCAN", "starting_structure": "a calculated one from the Alexandria database"}, "values": {"unscreened_plasma_energy_of_free_electrons_eV": 4.15, "least_unscreened_plasma_energy_over_polarisations_eV": 3.08, "polarisation_of_plasmon_and_onset": "along c", "lowest_plasmon_eV": 12.47, "interband_onset_eV": null, "reflectance_percent": {"450 nm": 53, "550 nm": 47, "633 nm": 47, "650 nm": 47}, "permittivity_at_633_nm": {"ε1": 7.4, "ε2": 17}, "interband_ε2": {"0.5 eV": 19, "0.75 eV": 19, "1 eV": 20, "1.25 eV": 13, "1.5 eV": 14, "2 eV": 17, "3 eV": 18, "5 eV": 7.3}, "colour_CIELAB": {"L*": 75, "a*": 0, "b*": -4, "C*": 5}, "sunlight_absorbed_by_an_opaque_piece_percent": 50, "daylight_through_a_10_nm_film_percent": 26, "width_of_hyperbolic_range_eV": 0.0, "absorption_of_a_small_sphere_in_water_um2_per_um3": {"400 to 700 nm": 10, "700 to 1350 nm": 6.1}, "mean_interband_ε2_from_800_to_2500_nm": 17}, "ground_state": {"method": "r²SCAN", "program": "dft", "energy_above_hull_meV_per_atom": 58, "magnetic_order": "none"}, "notes_on_the_results": {"notes": ["The free electrons' plasma energy is 4.15 eV (3.1 across c and 5.7 along c). The plasmon is given for light polarised along c, where the crystal conducts best. That polarisation's ε₁ first rises through zero at 1.28 eV, but with an ε₂ of 16 that is too damped to count as a plasmon. The lowest zero that is sharp, or has little loss, is the plasmon at 12.47 eV.", "Up to 8 eV, the mean ε₂ of the transitions between bands has local peaks of 19 at 0.6 eV and 21 at 3.2 eV. For light polarised along c, the ε₂ of the transitions between bands is already over 1 at 0.3 eV, the lowest energy that is looked at, so no onset is given. A clear window, in which it stays under 1 just above the plasmon, is looked for only where the plasmon lies under 5 eV.", "At 633 nm, by axis, ε is 11 + 14i across c and 0.60 + 25i along c. Depending on the polarisation, it reflects 42% across c and 57% along c, a contrast of 15 points.", "Between 0.5 and 5 eV, a small sphere of it in water absorbs with its most prominent peak at 1.25 eV, where its cross-section for each volume is 7.8 μm² per μm³ and ε is −1.8 + 17i for the polarisation that absorbs most. By 5 eV that cross-section has risen further, to 64. The sphere's plasmon needs ε₁ near −3.5 and a small ε₂.", "From 2.01 eV to 3.29 eV, ε₁ is negative for one polarisation and positive for another, and that is the widest of several such stretches. But to count as hyperbolic it has to be larger in size than ε₂ in both, and no such range is 0.05 eV wide. Within that stretch it comes nearest at 2.88 eV, where ε is 6.4 + 19i across c and −5.2 + 16i along c."]}, "run_times": {"this_property": ["r²SCAN single point with independent-particle optics (5 atoms, 512 k-points, 56 bands, k·p interpolation between the k-points): 35 s on 4 vCPUs (AMD EPYC)."]}}